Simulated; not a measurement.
{"property": "adsorption energy beyond DFT", "adsorbate": "SiH4", "adsorbate_name": "silane", "adsorbate_formula": "H4Si", "surface": "Ru(0001), with a full layer of H in fcc hollows", "series": ["Adsorption of the hydrides of Si, P, S and Cl on Ru(0001), with a full layer of H in fcc hollows, changing the element", "Adsorption of the chlorosilanes on Ru(0001), with a full layer of H in fcc hollows, changing the number of Cl", "Adsorption of the methylsilanes on Ru(0001), with a full layer of H in fcc hollows, changing the number of methyl groups", "Adsorption of the dimethylaminosilanes on Ru(0001), with a full layer of H in fcc hollows, changing the number of amino groups", "Adsorption of SiHx on Ru(0001), with a full layer of H in fcc hollows, changing the number of H", "Adsorption of the compounds SiX4 on Ru(0001), with a full layer of H in fcc hollows, changing the ligands", "Adsorption of the compounds MH4 on Ru(0001), with a full layer of H in fcc hollows, changing the central atom M", "Adsorption of SiH4 on Ru(0001), changing how the surface is ended"], "definition": "The energy of the slab with one adsorbate, less those of the relaxed clean slab and the free adsorbate, so that a negative one means binding. It has no zero-point, thermal or spin–orbit term.", "slab": "The slab was cut from the bulk crystal, with 4 atomic layers. The lowest 2 are held at the bulk's places. Its cell has 64 Ru and 16 H, and one adsorbate on one side, which is 0.99 per nm².", "structures": "A value beyond DFT is from single points on r²SCAN+rVV10's lattice and structures, and not at its own minimum. The structure with the adsorbate is the lowest found in which it stays whole, from poses that learned potentials proposed. No atom of it is within bonding distance of the surface, and it has no ordinary hydrogen bond.", "methods": {"RPA": "Exact exchange and the RPA's correlation on PBEsol's orbitals, with PAW, cutoffs of 570 eV for the orbitals and 200 eV for the response, and the DFT code's own corrections for that cutoff and for the mesh. It takes the whole slab, without spin, in a cell 24 Å high, with a shifted 2×2 mesh, and the free adsorbate in a box. The slab has Fermi–Dirac smearing of 0.1 eV.", "the functionals": "Plane-wave PAW DFT, with a dipole correction and Gaussian smearing of 0.2 eV, extrapolated to none. r²SCAN+rVV10 relaxed the slabs at a cutoff of 570 eV with a shifted 2×2 mesh, and their energies are single points with a shifted 3×3 mesh. rev-vdW-DF2 and vdW-DF2 each relaxed the lowest structure and its references again, with no search of its own (so a looser form may be lower in it) and with the slab scaled to its own lattice, at 510 eV (570 for vdW-DF2). The free adsorbate is in a box, at Γ with 0.01 eV of smearing. The DFT code's cutoffs are the middle of a smooth edge, and its single points have its search for lower electronic states. The slab's runs have no spin."}, "known_errors": {"beyond DFT": "This sort of face and adsorbate is unchecked against measurements. Against 16 measured energies of NH₃ and small organic molecules on Cu, Ag, Au and Pt, RPA erred by 0.12 eV (18%) on average, and missed our marks for changes between like cases; r²SCAN+rVV10 erred by 0.22 eV (31%) in the same cases. In tests of convergence alone, a finer mesh or a higher response cutoff moved the RPA by 0.01 eV (1%) on average.", "the functionals": "This sort of face wasn't checked against measurements. On others r²SCAN+rVV10 mostly bound small adsorbates too strongly, with mean errors of 23% for atoms, radicals and CO on bare metals, 31% for other molecules there and 41% on bare conducting compounds. Against the RPA on its own structures, on Cu, Ru, Mo and TiN, r²SCAN+rVV10 bound molecules more strongly by 0.42 eV on average (44%, in 38 cases), and atoms and radicals by 0.45 eV (12%, in 17). rev-vdW-DF2 did so by 21% and 13%. In 70 random cases, two searches that were at least as thorough as this one differed by over 0.05 eV in five (by up to 1.2 eV, or about 50%), and in a sixth only one of them found a minimum with the molecule whole. So a lower structure is missed in a few per cent or more. In 25 cases, 1.3 to 2 times the area moved the energy by 0.02 eV on average (1%), and 0.19 at most. On ten metallic faces two more held layers moved CO's and O's energies by 0.06 eV on average (2%), and by 0.13 at most."}, "adsorption_energy_eV": {"RPA": -0.16, "r²SCAN+rVV10": -0.22, "rev-vdW-DF2": -0.19, "vdW-DF2": -0.19}, "agreement": "All the methods agree on the sign.", "structure": {"about": "In Å, from the slab's nearest atom, with z along the outward normal.", "cell_ang": [[10.788, 0.0, 0.0], [-5.394, 9.343, 0.0], [0.0, 0.0, 24.0]], "adsorbate": ["Si 1.33 -0.77 2.98", "H 0.13 -1.47 2.48", "H 1.33 0.63 2.48", "H 2.55 -1.46 2.49", "H 1.33 -0.77 4.46"], "nearest_atoms_of_the_slab": ["H 0.00 0.00 0.00", "H 2.71 0.00 0.00", "H 1.35 -2.34 0.00", "H 1.35 2.34 0.01", "H -1.35 -2.34 0.01", "H 4.06 -2.34 0.01", "Ru 1.35 0.78 -1.03", "Ru 0.00 -1.56 -1.03", "Ru 2.70 -1.56 -1.03", "H -1.34 2.33 0.01"]}, "run_times": ["the RPA on PBEsol's orbitals, in the DFT code, 2 runs (80 to 85 atoms): 182 to 192 s each on one H200.", "the RPA on PBEsol's orbitals, for the free adsorbate, in the DFT code (5 atoms): 13 s on one H200."]}